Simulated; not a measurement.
{"step": "cyclo[C(CH2CH3)(SiCl)CHCHCHCH]* → (EtCp)* + SiCl*", "abbreviations": {"EtCp": "ethylcyclopentadienyl, C7H9"}, "face": "CoSi₂(110)", "about": "Part of a network of reactions for the thermal atomic layer deposition of CoSi2 on itself. The slab was cut from the crystal at rev-vdW-DF2's lattice (a = 5.349 Å), and is 7.6 Å thick, with its lowest 60% of atoms held and Co and Si outermost. In rev-vdW-DF2 its surface energy is 16% above that of the lowest face that was tried, (111), at chemical potentials midway between those of the film's equilibria with its two neighbouring solids. In rev-vdW-DF2's tests of this slab with Cl, CO and an adatom, a finer k-mesh than the energies' moved an energy of adsorption by up to 0.03 eV (1.8%), a wider cell (where the site was the same) by 0.02 eV (1.3%), and more held layers by 0.03 eV (1.8%), where the percentages are of those energies' mean size.", "method": "Plane-wave PAW DFT in our DFT code. rev-vdW-DF2 made the structures and vibrations, from starts that learned potentials proposed, and r²SCAN+rVV10, optB88-vdW and RPBE are single points on those structures. optB88-vdW is close kin to rev-vdW-DF2, so their agreement shows little, and RPBE has no dispersion, so it binds large fragments too weakly. A star marks what is adsorbed. Each fragment is alone in its cell on a clean face, where a film that grows is crowded and rough. Energies are electronic, with no zero-point energy unless they say so. The slab is Co30Si60, with its lowest 54 atoms held, in a cell of 1.21 nm² by 27.5 Å, with a dipole correction. Its k-mesh is 2×2 shifted for structures and 3×3 shifted for energies, which are extrapolated from a Gaussian smearing of 0.2 eV. Each energy had a search for lower electronic states. rev-vdW-DF2's also tested for a magnet, and the other methods have spin only where it found one. Wavenumbers are with the slab held still, so by the reduced mass the stretch of a bond to one of its atoms is too low, by up to about half where that atom is much the lighter. Reactants and products are each at their lowest found, and apart, from runs that aren't among those timed here. Atoms count as bonded within 1.22 times the sum of their covalent radii plus 0.1 Å, and hollows of different stacking aren't told apart.", "search": "The learned potential PET-MAD began 18 scans and 40 guesses with the bonds half made, and refined the lowest, which it also tried at 24 other places. Another learned potential climbed from 32 copies of the lowest tops. DFT tried 2 of the lowest paths, and a lower one may exist. Moves between sites and conformers are taken to be faster than the step. One calculator jumped between all these structures, which is the likely cause of any warning on its trajectory's energy.", "known_errors": ["Against 15 barriers of small molecules on Ru, Rh, Ir and NiAl, derived from measurements (three are those of functionals that match molecular beams, one of them RPBE), the mean absolute error was 0.41 eV (46% of the mean size) in rev-vdW-DF2, 0.50 (55%) in r²SCAN+rVV10, 0.35 (39%) in optB88-vdW and 0.16 (18%) in RPBE. On average rev-vdW-DF2 put the 7 from the gas 0.56 eV (77%) too low, the 5 splittings on the surface 0.29 eV (31%) too low and the 3 recombinations 0.28 eV (22%) too high. In rev-vdW-DF2, 29 differences between them of over 0.2 eV (0.87 on average) were 58% off, and 86% had the right sign. So rev-vdW-DF2 missed our pass mark (0.2 eV and 25%, with differences under 50% off and 85% right in sign). RPBE met it. Trends between faces are barely tested. No measured case had a halogen, a precursor or a large ligand, or was on Mo or a silicide.", "A random 162 steps were searched again on PET-MAD alone, about three times as hard and from another seed. In rev-vdW-DF2 its top was over 0.1 eV lower (about 14% of a typical barrier) in 24, and that much higher in 11. Only 10 of the lower ones were converged saddles that lead to the products, and those were at most 0.5 eV lower.", "As a test of the program alone, VASP made r²SCAN+rVV10 single points on the same structures for 1099 steps of smaller fragments without spin. Its barriers differed from our DFT code's by a mean 0.004 eV (0.6% of their mean size), and by at most 0.03."], "outcome": "The top is a saddle that was converged on DFT's forces, with a negative curvature along its mode. DFT relaxations from its two sides gave the structures before and after it. Those could stop at 0.05 eV/Å, so either may be a shelf and no true minimum.", "top_above_the_reactants_eV": {"r²SCAN+rVV10": 0.68, "optB88-vdW": 0.86, "RPBE": 0.77}, "reaction_energy_eV": {"rev-vdW-DF2": -0.36, "r²SCAN+rVV10": -0.6, "optB88-vdW": -0.08, "RPBE": -0.55, "range": "0.52 eV, 131% of their mean size (0.52 eV without RPBE)", "signs": "agree"}, "rates": {"about": "By transition-state theory, at kT/h over the highest in free energy of the top and the two sides, with no tunnelling, diffusion or count of equivalent paths. Where two fragments meet, a constant is per site, and is to be multiplied by both coverages. The adsorbate's atoms vibrate harmonically on a rigid slab, with imaginary modes and those under 50 cm⁻¹ raised to that, which understates the entropy of what is loosely bound.", "°C": [200, 300, 400], "forward": {"rev-vdW-DF2_zero_point_change_to_the_top_eV": -0.04, "rev-vdW-DF2_prefactor_over_the_top_at_300_°C_per_s": "2.5e+13", "log10_rate_constant_per_s": {"rev-vdW-DF2": [6.3, 7.6, 8.5], "r²SCAN+rVV10": [6.5, 7.8, 8.7], "optB88-vdW": [4.5, 6.1, 7.3], "RPBE": [5.6, 7.0, 8.0], "range": [2.0, 1.7, 1.4], "range_without_RPBE": [2.0, 1.7, 1.4]}}, "backward": {"rev-vdW-DF2_zero_point_change_to_the_top_eV": 0.01, "rev-vdW-DF2_prefactor_over_the_top_at_300_°C_per_s": "2.5e+12", "log10_rate_constant_per_s": {"rev-vdW-DF2": [1.0, 3.0, 4.4], "r²SCAN+rVV10": [-1.3, 1.1, 2.7], "optB88-vdW": [2.3, 4.0, 5.3], "RPBE": [-1.7, 0.8, 2.5], "range": [4.0, 3.2, 2.8], "range_without_RPBE": [3.6, 2.9, 2.6]}}}, "in_rev-vdW-DF2": {"apart": {"cyclo[C(CH2CH3)(SiCl)CHCHCHCH]*": "Si to 1 Co and 2 Si; C to 1 Si (×2)", "(EtCp)*": "C to 1 Co and 1 Si (×2); C to 1 Co", "SiCl*": "Si to 2 Co and 4 Si"}, "along_the_path": {"before": {"eV_against_the_top_on_the_structures_mesh": -0.46, "parting_C8–Si9_Å": 1.95, "bonded": "Si to 1 Co and 1 Si; C to 1 Co (×2); C to 1 Si"}, "top": {"eV_against_the_top_on_the_structures_mesh": 0.0, "parting_C8–Si9_Å": 2.92, "bonded": "Si to 1 Co and 2 Si; C to 1 Co (×2); C to 1 Si"}, "after": {"eV_against_the_top_on_the_structures_mesh": -0.94, "parting_C8–Si9_Å": 4.18, "bonded": "Si to 2 Co and 4 Si; C to 1 Co; C to 1 Co and 1 Si; C to 1 Si"}}, "at_the_top": {"bonds_to_the_slab_Å": {"Si9–Co(s)": [2.16], "Si9–Si(s)": [2.38, 2.75], "C13–Co(s)": [2.19], "C15–Co(s)": [2.12], "C17–Si(s)": [2.02]}, "own_bonds_Å": {"C1–C5": 1.53, "C5–C8": 1.5, "Si9–Cl10": 2.09, "C8–C11": 1.38, "C11–C13": 1.46, "C13–C15": 1.43, "C8–C17": 1.48, "C15–C17": 1.51}, "bader_charge_e": -0.51, "bader_charges_e": {"C1": 0.02, "C5": 0.06, "C8": -0.05, "Si9": 0.82, "Cl10": -0.73, "C11": -0.07, "C13": -0.1, "C15": -0.16, "C17": -0.5}, "work_function_eV": {"clean": 5.09, "with_it": 4.34}, "d_band_centre_of_the_bonded_atoms_when_clean_eV": -1.17, "largest_move_of_a_slab_atom_Å": 0.19, "wavenumbers_cm-1": "112i 35 53 71 88 111 114 139 194 201 210 213 253 299 344 417 529 541 573 643 732 753 770 828 854 865 913 942 964 999 1042 1046 1051 1144 1201 1243 1250 1290 1328 1348 1365 1419 1441 1443 1496 2886 2939 2973 2996 3005 3012 3016 3103 3115", "structure_Å": "C1 0.00 0.00 3.35; H2 0.93 0.01 2.77; H3 -0.81 0.35 2.70; H4 0.11 0.72 4.17; C5 -0.30 -1.39 3.91; H6 -1.28 -1.40 4.42; H7 0.44 -1.61 4.70; C8 -0.21 -2.56 2.97; Si9 -2.74 -2.04 1.60; Cl10 -3.86 -1.89 3.35; C11 -0.92 -3.74 3.07; H12 -1.77 -3.91 3.72; C13 -0.23 -4.80 2.35; H14 -0.37 -5.85 2.60; C15 0.97 -4.25 1.81; H16 1.95 -4.74 1.85; C17 0.90 -2.75 2.01; H18 1.84 -2.23 2.24; Co(s) -1.58 -1.25 -0.05; Si(s) -3.48 0.10 0.04; Si(s) -2.09 -3.66 -0.02; Co(s) -0.19 -4.89 0.16; Si(s) 0.33 -2.52 0.09"}}, "run_times": ["a search for a fragment's poses with the learned potential PET-MAD (108 atoms): 2,101 s on 16 vCPUs (Intel Xeon).", "a search for a step's saddles with the learned potential PET-MAD (108 atoms): 971 s on 16 vCPUs (Intel Xeon).", "rev-vdW-DF2 search for a saddle and its ends in our DFT code, with the learned potential PET-MAD choosing the steps, 2 runs (108 atoms): 1,043 to 3,046 s each on 16 vCPUs (Intel Xeon).", "rev-vdW-DF2 relaxation of a slab in our DFT code (90 atoms): 25 s on 16 vCPUs (AMD EPYC).", "rev-vdW-DF2 single point on a slab in our DFT code, with a search for lower electronic states, 3 runs (90 to 108 atoms): 54 to 784 s each on 16 vCPUs (Intel Xeon).", "r²SCAN+rVV10 single point on a slab in our DFT code, with a search for lower electronic states, 2 runs (90 to 108 atoms): 262 to 492 s each on 16 vCPUs (Intel Xeon).", "optB88-vdW single point on a slab in our DFT code, with a search for lower electronic states, 2 runs (90 to 108 atoms): 86 to 194 s each on 16 vCPUs (AMD EPYC, Intel Xeon).", "RPBE single point on a slab in our DFT code, with a search for lower electronic states, 2 runs (90 to 108 atoms): 50 to 65 s each on 16 vCPUs (AMD EPYC).", "searches for saddles and their ends with a learned potential, and not DFT (108 atoms): 37 s on one shared H100.", "rev-vdW-DF2 force constants of an adsorbate by finite differences in our DFT code, 3 runs (108 atoms): 602 to 971 s each on 16 vCPUs (AMD EPYC, Intel Xeon)."]}